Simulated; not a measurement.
{"layers_of": "C2H4", "formula": "C2H4", "series": "Only the coverage changes.", "face": "Rh(211)", "about": "Part of a network of reactions for the thermal atomic layer deposition of Rh on itself. The slab was cut from the crystal at rev-vdW-DF2's lattice (a = 3.811 Å), and is 8.4 Å thick, with its lowest 50% of atoms held. It has (111) terraces three atoms wide, between (100) steps. In rev-vdW-DF2's tests of this slab with Cl, CO and an adatom, a finer k-mesh than the energies' moved an energy of adsorption by up to 0.02 eV (1.3%), a wider cell (where the site was the same) by 0.006 eV (0.4%), and more held layers by 0.03 eV (1.7%), where the percentages are of those energies' mean size. The clean slab has no moment in rev-vdW-DF2, but r²SCAN+rVV10 has a magnetic state that is 2 meV an atom lower, which isn't used.", "method": "Plane-wave PAW DFT in our DFT code. rev-vdW-DF2 made the structures and vibrations, from starts that learned potentials proposed, and r²SCAN+rVV10, optB88-vdW and RPBE are single points on those structures. optB88-vdW is close kin to rev-vdW-DF2, so their agreement shows little. RPBE has no dispersion, so it binds large fragments too weakly, to the slab and to each other. A star marks what is adsorbed. Energies are electronic, with no zero-point energy unless they say so. PET-MAD ran with D3 dispersion. The slab is Rh72, with its lowest 36 atoms held, in a cell of 1.07 nm² by 25 Å, with a dipole correction. Its k-mesh is 2×2 shifted for structures and 3×3 for energies, which are extrapolated from a Gaussian smearing of 0.2 eV. Each energy had a search for lower electronic states. rev-vdW-DF2's also tested for a magnet, and the other methods have spin only where it found one. Each layer is the lowest that was found with every copy whole and touching the slab, and with no atom of the slab over about 1.8 Å from its site. It has to repeat with the cell, so an order that doesn't fit is missed. Copies may not come within bonding distance, of about 1.25 single bonds, except by metal, Si or B atoms, or as bare P. Nothing here tests a layer against breaking up, or against a compound of the film.", "known_errors": ["Against 9 binding energies of H, O and small molecules on Ru, Rh and Ir, derived from measurements, the mean absolute error was 0.33 eV (29% of the mean size) in rev-vdW-DF2, 0.49 (43%) in r²SCAN+rVV10, 0.33 (29%) in optB88-vdW and 0.29 (25%) in RPBE. In rev-vdW-DF2, all of them were too strong. RPBE's error is mostly that of NH₃ and two alkanes, which it binds too weakly or not at all. In rev-vdW-DF2, 7 differences between them of over 0.2 eV (0.61 on average) were 25% off, and 100% had the right sign. So rev-vdW-DF2 missed our pass mark (0.2 eV and 25%, with differences under 50% off and 85% right in sign). Trends between faces are barely tested. No measured case had a halogen, a precursor or a large ligand, or was on Mo or a compound.", "Against the 7 densest layers seen in vacuum on Ru and Rh, the mean absolute error was 0.10 of a layer (17% of the mean size) in rev-vdW-DF2, 0.14 (23%) in r²SCAN+rVV10, 0.10 (17%) in optB88-vdW and 0.08 (14%) in RPBE. Ours end where one more molecule binds by under 30 kT, partly at assumed temperatures, and Cl's and Br's were 56% and 31% too dense in rev-vdW-DF2, though slow sticking may limit the measured ones. Against 2 measured falls of binding with coverage on Ru, the mean absolute error was 0.18 eV (41% of the mean size) in rev-vdW-DF2, 0.15 (34%) in r²SCAN+rVV10, 0.18 (40%) in optB88-vdW and 0.07 (16%) in RPBE. So rev-vdW-DF2 met our pass mark (20% in the layers, and 0.2 eV and 50% in the falls). No measured case was of a large ligand, or on Mo or a compound.", "For 42 random fragments and faces, a search twice as long from another seed differed by 0.010 eV a copy on average over 216 counts (4% of their mean change with coverage), and 0.24 at worst, where no atom of the slab had moved by over 0.8 Å. Where one had, it was 0.037 eV a copy on average over 69 counts (11% of their mean change with coverage), and 0.23 at worst.", "In 54 random cases with no spin in the narrower cells, VASP's r²SCAN+rVV10 gave the changes in a copy's mean energy with coverage within 0.011 eV of this program's on average (2.4% of their mean size), and 0.05 eV at worst."], "search": "At each count the learned potential PET-MAD began 64 to 96 relaxations, of ordered and random arrangements and of changes to the lowest. Another learned potential also ranked the lowest, with short anneals. DFT relaxed up to 5 of each count, and a lower one may exist.", "reaction": "C2H4(g) → C2H4*", "how_to_read": "A further copy's energy is the mean for those added since the row before. Structures have z from the clean slab's highest atom, and leave out H. Distances between copies leave out H.", "clean_face_in_rev-vdW-DF2": {"sides_Å": [[10.44, 0.0], [-2.09, 10.23]], "repeats_of_its_smallest_cell": 6, "work_function_eV": 5.15, "highest_atoms_Å": "Rh 5.91 0.85 -2.24; Rh 5.91 9.37 -2.24; Rh 3.82 2.55 -2.24; Rh 8.00 7.67 -2.24; Rh -0.35 5.96 -2.24; Rh 1.74 4.26 -2.24; Rh 0.00 8.52 -1.37; Rh 2.08 6.82 -1.37; Rh 0.00 0.00 -1.37; Rh 4.17 5.11 -1.37; Rh 6.26 3.41 -1.37; Rh 8.35 1.70 -1.37; Rh 2.43 9.36 -0.72; Rh 4.51 7.66 -0.72; Rh 2.43 0.84 -0.72; Rh 6.60 5.95 -0.72; Rh 8.69 4.25 -0.72; Rh 0.34 2.55 -0.72; Rh 4.83 1.66 0.00; Rh 6.92 -0.05 0.00; Rh 2.75 3.36 0.00; Rh 6.92 8.48 0.00; Rh -1.43 6.77 0.00; Rh 0.66 5.07 0.00"}, "layers": [{"copies": 1, "per_nm²": 0.9, "each_further_copy_eV": {"rev-vdW-DF2": -1.63, "r²SCAN+rVV10": -1.88, "optB88-vdW": -1.56, "RPBE": -0.93, "range": "0.95 eV, 63% of their mean size (0.32 eV without RPBE)", "signs": "agree"}, "in_rev-vdW-DF2": {"copies_by_their_bonds": {"C to 1 Rh; C to 2 Rh": 1}, "bonds_to_the_slab_Å": {"C–Rh": "2.11 to 2.38"}, "mean_bader_charge_e": -0.1, "work_function_eV": 4.76, "largest_move_of_a_slab_atom_Å": 0.07, "structure_Å": "C 1.15 5.77 2.00; C -0.27 5.86 1.87"}}, {"copies": 2, "per_nm²": 1.9, "each_further_copy_eV": {"rev-vdW-DF2": -1.58, "r²SCAN+rVV10": -1.78, "optB88-vdW": -1.58, "RPBE": -0.86, "range": "0.92 eV, 63% of their mean size (0.20 eV without RPBE)", "signs": "agree"}, "mean_of_all_copies_eV": {"rev-vdW-DF2": -1.6, "r²SCAN+rVV10": -1.83, "optB88-vdW": -1.57, "RPBE": -0.89}, "in_rev-vdW-DF2": {"copies_by_their_bonds": {"C to 1 Rh (×2)": 2}, "bonds_to_the_slab_Å": {"C–Rh": "2.10 to 2.11"}, "to_the_nearest_other_copy_Å": "3.93", "mean_bader_charge_e": -0.11, "work_function_eV": 4.6, "largest_move_of_a_slab_atom_Å": 0.06, "structure_Å": "C 3.76 3.63 1.87; C 4.89 2.71 1.87; C -0.41 7.04 1.87; C 0.71 6.11 1.87"}}, {"copies": 3, "per_nm²": 2.8, "each_further_copy_eV": {"rev-vdW-DF2": -1.61, "r²SCAN+rVV10": -1.83, "optB88-vdW": -1.58, "RPBE": -0.85, "range": "0.98 eV, 67% of their mean size (0.25 eV without RPBE)", "signs": "agree"}, "mean_of_all_copies_eV": {"rev-vdW-DF2": -1.6, "r²SCAN+rVV10": -1.83, "optB88-vdW": -1.57, "RPBE": -0.88}, "in_rev-vdW-DF2": {"copies_by_their_bonds": {"C to 1 Rh (×2)": 3}, "bonds_to_the_slab_Å": {"C–Rh": "2.11"}, "to_the_nearest_other_copy_Å": "3.93", "mean_bader_charge_e": -0.12, "work_function_eV": 4.42, "largest_move_of_a_slab_atom_Å": 0.06, "structure_Å": "C 3.77 3.63 1.87; C 4.90 2.71 1.87; C -0.40 7.04 1.87; C 0.73 6.12 1.87; C 6.99 9.53 1.87; C 5.86 10.45 1.87"}}, {"copies": 4, "per_nm²": 3.7, "each_further_copy_eV": {"rev-vdW-DF2": -0.98, "r²SCAN+rVV10": -1.15, "optB88-vdW": -0.99, "RPBE": -0.04, "range": "1.11 eV, 141% of their mean size (0.17 eV without RPBE)", "signs": "agree"}, "mean_of_all_copies_eV": {"rev-vdW-DF2": -1.45, "r²SCAN+rVV10": -1.66, "optB88-vdW": -1.43, "RPBE": -0.67}, "in_rev-vdW-DF2": {"copies_by_their_bonds": {"C to 1 Rh (×2)": 4}, "bonds_to_the_slab_Å": {"C–Rh": "2.10 to 2.13"}, "to_the_nearest_other_copy_Å": "3.67 to 3.96", "mean_bader_charge_e": -0.15, "work_function_eV": 4.36, "largest_move_of_a_slab_atom_Å": 0.13, "structure_Å": "C 3.79 3.77 1.84; C 4.93 2.86 1.84; C -0.70 6.63 2.04; C 0.48 5.76 2.03; C 6.93 9.53 1.88; C 5.82 10.47 1.88; C 2.52 -0.02 1.36; C 3.74 -0.85 1.40"}}, {"copies": 5, "per_nm²": 4.7, "each_further_copy_eV": {"rev-vdW-DF2": -0.95, "r²SCAN+rVV10": -1.13, "optB88-vdW": -0.95, "RPBE": 0.1, "range": "1.23 eV, 157% of their mean size (0.18 eV without RPBE)", "signs": "differ, but only by RPBE's"}, "mean_of_all_copies_eV": {"rev-vdW-DF2": -1.35, "r²SCAN+rVV10": -1.55, "optB88-vdW": -1.33, "RPBE": -0.52}, "in_rev-vdW-DF2": {"copies_by_their_bonds": {"C to 1 Rh (×2)": 5}, "bonds_to_the_slab_Å": {"C–Rh": "2.09 to 2.15"}, "to_the_nearest_other_copy_Å": "3.52 to 3.78", "mean_bader_charge_e": -0.16, "work_function_eV": 4.34, "largest_move_of_a_slab_atom_Å": 0.13, "structure_Å": "C 7.15 9.55 1.84; C 6.04 10.49 1.84; C -0.58 6.85 2.00; C 0.48 5.85 2.02; C 3.38 3.31 2.05; C 4.48 2.34 2.06; C 7.72 4.14 1.33; C 6.66 5.16 1.36; C 3.73 7.54 1.35; C 2.70 8.59 1.40"}}, {"copies": 6, "per_nm²": 5.6, "each_further_copy_eV": {"rev-vdW-DF2": -0.88, "r²SCAN+rVV10": -1.05, "optB88-vdW": -0.87, "RPBE": 0.28, "range": "1.33 eV, 173% of their mean size (0.18 eV without RPBE)", "signs": "differ, but only by RPBE's"}, "mean_of_all_copies_eV": {"rev-vdW-DF2": -1.27, "r²SCAN+rVV10": -1.47, "optB88-vdW": -1.25, "RPBE": -0.38}, "in_rev-vdW-DF2": {"copies_by_their_bonds": {"C to 1 Rh (×2)": 6}, "bonds_to_the_slab_Å": {"C–Rh": "2.11 to 2.13"}, "to_the_nearest_other_copy_Å": "3.46", "mean_bader_charge_e": -0.17, "work_function_eV": 4.36, "largest_move_of_a_slab_atom_Å": 0.11, "structure_Å": "C 6.71 9.23 2.04; C 5.64 10.23 2.03; C -0.62 6.82 2.03; C 0.45 5.82 2.04; C 3.56 3.41 2.03; C 4.63 2.41 2.04; C 7.79 4.11 1.32; C 6.73 5.14 1.35; C 3.61 7.52 1.32; C 2.56 8.54 1.35; C 0.47 1.72 1.35; C 1.52 0.70 1.32"}}, {"copies": 7, "per_nm²": 6.6, "each_further_copy_eV": {"rev-vdW-DF2": 0.16, "r²SCAN+rVV10": -0.15, "optB88-vdW": 0.25, "RPBE": 1.62, "range": "1.77 eV, 325% of their mean size (0.40 eV without RPBE)", "signs": "differ"}, "mean_of_all_copies_eV": {"rev-vdW-DF2": -1.06, "r²SCAN+rVV10": -1.28, "optB88-vdW": -1.04, "RPBE": -0.1}, "in_rev-vdW-DF2": {"copies_by_their_bonds": {"C to 1 Rh (×2)": 7}, "bonds_to_the_slab_Å": {"C–Rh": "2.09 to 2.19"}, "to_the_nearest_other_copy_Å": "3.00 to 3.32", "mean_bader_charge_e": -0.16, "work_function_eV": 4.27, "largest_move_of_a_slab_atom_Å": 0.27, "structure_Å": "C 6.87 8.97 2.08; C 5.73 9.88 2.06; C -0.45 7.20 1.84; C 0.74 6.36 1.80; C 4.58 6.80 1.27; C 5.73 5.88 1.27; C 2.30 3.25 2.29; C 3.56 3.84 2.18; C 7.78 3.22 1.27; C 8.66 4.22 1.71; C 2.30 9.49 1.54; C 2.56 10.88 1.90; C -0.80 10.72 1.14; C -1.91 11.68 1.17"}}, {"copies": 8, "per_nm²": 7.5, "each_further_copy_eV": {"rev-vdW-DF2": 1.02, "r²SCAN+rVV10": 0.75, "optB88-vdW": 1.3, "RPBE": 2.44, "range": "1.69 eV, 123% of their mean size (0.55 eV without RPBE)", "signs": "agree"}, "mean_of_all_copies_eV": {"rev-vdW-DF2": -0.8, "r²SCAN+rVV10": -1.03, "optB88-vdW": -0.75, "RPBE": 0.22}, "in_rev-vdW-DF2": {"copies_by_their_bonds": {"C to 1 Rh (×2)": 6, "C to 1 Rh; C to 2 Rh; H to 1 Rh": 1, "C to 1 Rh; C to 3 Rh; H to 2 Rh (×2)": 1}, "bonds_to_the_slab_Å": {"C–Rh": "2.08 to 2.41", "H–Rh": "1.90 to 2.00"}, "to_the_nearest_other_copy_Å": "3.02 to 3.21", "mean_bader_charge_e": -0.18, "work_function_eV": 4.21, "largest_move_of_a_slab_atom_Å": 0.26, "structure_Å": "C 0.25 1.40 1.14; C 1.48 0.62 1.21; C 5.53 10.79 2.27; C 4.56 9.80 2.35; C 1.20 5.60 2.29; C 0.20 4.63 2.36; C 6.63 3.15 0.64; C 7.91 3.63 1.17; C 3.40 3.14 2.09; C 4.31 2.00 2.20; C 8.67 7.36 2.11; C 7.72 8.46 2.06; C 4.36 6.61 1.18; C 5.69 6.04 1.38; C 1.21 7.94 0.28; C 1.83 8.76 1.29"}}], "denser_layers": "With 9 copies PET-MAD's relaxations left no such layer: a copy rose out of contact with the slab (48 starts); two copies came within bonding distance (16 starts). DFT didn't try that count. Beyond 7 in the cell further copies are unbound against C2H4(g) in every method, so those rows are forced packings. A real layer may saturate well before that.", "whether_the_methods_agree_on_further_copies": {"margin_eV": 0.05, "on_each_member's_sign": {"agree": 4, "disagree": 3, "too_close_to_tell": 1}, "on_each_pair's_order": {"agree": 24, "disagree": 0, "too_close_to_tell": 4}}, "run_times": ["a search for a fragment's layers with the learned potential PET-MAD (144 atoms): 3,500 s on 16 vCPUs (AMD EPYC).", "anneals by molecular dynamics, and relaxations with a learned potential, and not DFT, 8 runs (78 to 120 atoms): 34 to 113 s each on one shared H100.", "relaxations with a learned potential, and not DFT, 8 runs (78 to 120 atoms): 1 to 2 s each on one shared H100.", "rev-vdW-DF2 relaxation of a slab in our DFT code, 35 runs (72 to 120 atoms): 34 to 434 s each on 16 vCPUs (AMD EPYC, Intel Xeon).", "rev-vdW-DF2 single point on a slab in our DFT code, with a search for lower electronic states, 10 runs (72 to 120 atoms): 25 to 782 s each on 16 vCPUs (AMD EPYC).", "r²SCAN+rVV10 single point on a slab in our DFT code, with a search for lower electronic states, 9 runs (72 to 120 atoms): 122 to 331 s each on 16 vCPUs (AMD EPYC, Intel Xeon).", "optB88-vdW single point on a slab in our DFT code, with a search for lower electronic states, 9 runs (72 to 120 atoms): 38 to 126 s each on 16 vCPUs (AMD EPYC).", "RPBE single point on a slab in our DFT code, with a search for lower electronic states, 9 runs (72 to 120 atoms): 29 to 91 s each on 16 vCPUs (AMD EPYC, Intel Xeon)."]}